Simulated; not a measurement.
{"case": "S in place of N at the interface of TiN(111) on GaN(10-10)", "method": "The results below are calculated by density functional theory, and not measured. Each follows the name of its functional. The learned potential PET-MAD relaxed 94 starting structures. From its lowest, undistorted sites and displacements of the best, r²SCAN in our DFT code (PAW, 500 eV, Gaussian smearing of 0.1 eV) relaxed 21 to 0.02 eV/Å on a shifted 4×4 k-mesh, and gave the listed sites' values on 8×8. The slab has a dipole correction. Its two ends are held, at the distance that PET-MAD's relaxation or else the clean cell gave, unless r²SCAN's stress across it was over 0.3 GPa and so reset that. HSE06, also in our DFT code, ran on the whole cell at r²SCAN's structures. Its value is its difference from r²SCAN on 5×5, added to r²SCAN's. Taking that on 4×4 instead moves the energies and shifts that are given by up to 0.03 eV. For 4 of HSE06's sites our DFT code warned that a state with a gap or unpaired electrons might lie lower, which wasn't pursued. Band edges are the bulk crystal's in the same functional, placed in the cell by the potential at its atoms. For the lower density, only each region's lowest site, and any undistorted rival of a distorted one, were relaxed again by r²SCAN in a wider cell, with spin where they had it and values on 3×3. The meshes leave a change of under about 0.03 eV between the densities unresolved. A site has spin only where a moment is given. Nothing has spin–orbit coupling.", "check_against_measurements": "Too few measurements were found to check this method on compounds: r²SCAN missed 5 measured shifts of the barrier, all but one by hydrogen at an unknown density, by 0.06 eV (root mean square), against 0.14 eV for guessing no change. At contacts on Si and Ge the same method failed its checks of both segregation energies and shifts. No measurement tested a segregation or partition energy at a contact on a compound, which site is lowest, the barriers themselves, or any value in HSE06 or at the lower density.", "numerical_checks": "In 24 cases at contacts, r²SCAN single points in VASP came within 0.08 eV of our DFT code's for one segregation energy each and any shift, and a finer k-mesh moved those by up to 0.04 eV. A longer search found no lower site for that energy but for a form of Se in Si that only a dense sheet can take. A slab thinner by a fifth moved four dopants' energies at one contact by up to 0.07 eV from the semiconductor's interior and 0.13 eV from the metal's.", "limits": "This is one ordered interface at 0 K, with one dopant atom in each cell. It has no steps, dislocations, vacancies, clusters or second phases, which can dominate a real sample, and nothing tests whether so much of the dopant would dissolve.", "interface": "Calculated figures here are r²SCAN's, unless another method is named. TiN (rock salt, space group Fm-3m, with a = 4.23 Å before straining) is laid with its (111) face on GaN(10-10), and its [−1 −1 2] direction along the semiconductor's [0 0 0 1]. The semiconductor has r²SCAN's own lattice, and the contact is strained to fit it, by +0.0% along that direction and +6.4% across it. That leaves it under a mean tension of 10.9 GPa, which a relaxed film lacks. That stress lowers a dopant's energy inside the contact by about 0.34 eV for each 5 Å³ that it adds, and does the opposite for one that shrinks the crystal. This orientation was picked because it fits a small cell, and needn't be the one in which a real film grows. The GaN ends in a plane of 2 Ga and 2 N. The next plane has 4 N and 2 Ti, and the one over it 2 Ti. At the interface, 2 Ti lie off the contact's own sites, and are counted with it. The bonds from the semiconductor to the contact, up to 1.2 times the sum of the covalent radii, are 2 Ga–N of 1.97 Å and 2 N–Ti of 1.97 Å. The slab has 23 Å of the semiconductor under 17 Å of the contact. The contact's far face is held on the strained crystal's sites, and is bare. Hydrogen closes every bond of the semiconductor's far face. The learned potential PET-MAD searched over where the contact begins and how the two lie, and r²SCAN relaxed 2 of its lowest structures. The lowest of those was taken, with chemical potentials in the middle of their range. Short anneals with that potential then found no lower arrangement of the same atoms. The search may have missed a lower structure, and kept only abrupt ones, so any mixing or further reaction of the two crystals is left out. The structure wasn't compared with a measured one.", "definitions": "The segregation energy is that of the cell with S on the lowest site found at the interface, less that with it on the lowest found in one side's interior, both in place of N. It is negative where the dopant prefers the interface, which reaches from about 4.0 Å under the boundary to 4.1 Å over it. The boundary is the height at which GaN, below, meets TiN. The energies in sites count from that lowest site at the interface. Every cell is neutral and has one dopant, so in an interior too the dopants form a sheet. Its carriers can pass to the other side, 1 to 2 nm away, so that reference isn't a bulk crystal's at a set Fermi level. The shift is the doped cell's barrier for electrons less the clean cell's, from the electrostatic potential at the deep atoms of each side, so that it includes any band bending in the first 1 to 2 nm. The barrier for holes changes by as much the other way. A barrier lies between the Fermi level and a band edge of bulk GaN, and is negative where the Fermi level is in that band. It wasn't tried in place of Ga or Ti or as an interstitial, where it may lie lower.", "warnings": ["In r²SCAN the fit leaves TiN under a mean tension of 10.9 GPa, which can move a misfitting dopant's energy there by tenths of an eV from a relaxed film's.", "Inside GaN the dopant trades some charge with TiN, which lowers that reference by an amount that depends on its depth and density.", "Some of these results are doubtful; see the notes after them."], "dopant_density_in_1e14_per_cm2": 3.03, "segregation_energy_eV": {"from the interior of GaN": {"r2SCAN": -2.42, "HSE06": -2.5}, "from the interior of TiN": {"r2SCAN": -2.04, "HSE06": -1.75}}, "electron_barrier_shift_eV": {"r2SCAN": -0.61, "HSE06": -0.66}, "lowest_site_at_the_interface": {"relaxed_in": "r2SCAN", "place": "the first atomic layer of GaN", "sort": "in place of N", "height_over_the_boundary_A": -0.8, "neighbours": "3 Ga at 2.18 to 2.25 Å", "replaces_atom": 66, "largest_move_of_another_atom_A": 1.3}, "partition_energy_eV": {"inside TiN less inside GaN": {"r2SCAN": -0.39, "HSE06": -0.75}}, "barriers_eV": {"r2SCAN": {"clean": {"for electrons": 0.66, "for holes": 1.69}, "doped": {"for electrons": 0.05, "for holes": 2.3}}, "HSE06": {"clean": {"for electrons": 0.93, "for holes": 2.27}, "doped": {"for electrons": 0.27, "for holes": 2.93}}}, "at_a_lower_density_in_r2SCAN": {"dopant_density_in_1e14_per_cm2": 0.76, "segregation_energy_eV": {"from the interior of GaN": -1.71, "from the interior of TiN": -2.17}, "electron_barrier_shift_eV": -0.18, "neighbours_at_the_interface": "3 Ga at 2.18 to 2.26 Å"}, "sites": [{"relaxed_in": "r2SCAN", "place": "the interior of GaN", "sort": "in place of N", "height_over_the_boundary_A": -13.0, "neighbours": "4 Ga at 2.24 to 2.28 Å", "replaces_atom": 38, "counts_as_the_interface": false, "energy_eV": {"r2SCAN": 2.42, "HSE06": 2.5}, "raises_the_upper_ends_levels_against_the_lowers_by_eV": {"r2SCAN": 1.71}}, {"relaxed_in": "r2SCAN", "place": "the sixth atomic layer of GaN", "sort": "in place of N", "height_over_the_boundary_A": -7.5, "neighbours": "4 Ga at 2.24 to 2.27 Å", "replaces_atom": 46, "counts_as_the_interface": false, "energy_eV": {"r2SCAN": 2.08}, "raises_the_upper_ends_levels_against_the_lowers_by_eV": {"r2SCAN": 1.31}}, {"relaxed_in": "r2SCAN", "place": "the third atomic layer of GaN", "sort": "in place of N", "height_over_the_boundary_A": -3.5, "neighbours": "4 Ga at 2.20 to 2.60 Å", "replaces_atom": 62, "largest_move_of_another_atom_A": 0.7, "counts_as_the_interface": true, "energy_eV": {"r2SCAN": 0.85, "HSE06": 0.87}, "electron_barrier_shift_eV": {"r2SCAN": -0.65, "HSE06": -0.6}}, {"relaxed_in": "r2SCAN", "place": "the first atomic layer of GaN", "sort": "in place of N", "height_over_the_boundary_A": -0.8, "neighbours": "3 Ga at 2.18 to 2.25 Å", "replaces_atom": 66, "largest_move_of_another_atom_A": 1.3, "counts_as_the_interface": true, "energy_eV": {"r2SCAN": 0.0, "HSE06": 0.0}, "electron_barrier_shift_eV": {"r2SCAN": -0.61, "HSE06": -0.66}}, {"relaxed_in": "r2SCAN", "place": "the first atomic layer of TiN", "sort": "in place of N", "height_over_the_boundary_A": 0.9, "neighbours": "1 Ga at 2.23 Å and 3 Ti at 2.45 to 2.50 Å", "replaces_atom": 77, "largest_move_of_another_atom_A": 0.8, "counts_as_the_interface": true, "energy_eV": {"r2SCAN": 0.29}, "electron_barrier_shift_eV": {"r2SCAN": -0.67}}, {"relaxed_in": "r2SCAN", "place": "the third atomic layer of TiN", "sort": "in place of N", "height_over_the_boundary_A": 3.2, "neighbours": "6 Ti at 2.39 to 2.71 Å", "replaces_atom": 84, "moved_off_that_site_A": 0.4, "counts_as_the_interface": true, "energy_eV": {"r2SCAN": 0.43}, "electron_barrier_shift_eV": {"r2SCAN": -0.2}}, {"relaxed_in": "r2SCAN", "place": "the third atomic layer of TiN", "sort": "in place of N", "height_over_the_boundary_A": 3.2, "neighbours": "6 Ti at 2.31 to 2.95 Å", "replaces_atom": 79, "moved_off_that_site_A": 0.5, "counts_as_the_interface": true, "energy_eV": {"r2SCAN": 0.29}, "electron_barrier_shift_eV": {"r2SCAN": -0.06}}, {"relaxed_in": "r2SCAN", "place": "the interior of TiN", "sort": "in place of N", "height_over_the_boundary_A": 8.2, "neighbours": "6 Ti at 2.32 to 2.39 Å", "replaces_atom": 101, "counts_as_the_interface": false, "energy_eV": {"r2SCAN": 2.04, "HSE06": 1.75}}], "change_in_an_electrons_potential_energy": {"about": "In r²SCAN, with the dopant on that lowest site: the median over the other atoms in slices of 4 Å, against the deep atoms of GaN.", "height_over_the_boundary_A": [-24, -22, -18, -14, -10, -6, -2, 2, 6, 10, 14, 17], "eV": [-0.01, -0.01, 0.0, 0.01, 0.02, 0.03, 0.08, 0.39, 0.62, 0.61, 0.61, 0.61]}, "structures": {"about": "Cartesian positions in Å, both relaxed in r²SCAN. The doped one has the lowest site at the interface, and began from PET-MAD's relaxed structure. Atoms count from 1.", "cell": [[3.1829, 5.1839, 0.0], [-3.1829, 5.1839, 0.0], [0.0, 0.0, 56.4434]], "boundary_z": 32.0, "held_atoms": [1, 2, 3, 4, 17, 18, 19, 20, 33, 34, 35, 36, 114, 115, 121, 122, 128, 129, 135, 136], "clean": ["Ga -0.014 0.068 7.989", "N -0.014 8.463 8.123", "Ga 1.577 2.587 9.001", "N -1.606 5.836 8.976", "Ga -1.606 5.200 10.806", "N -1.606 3.245 10.819", "Ga -0.015 7.787 11.741", "N -0.015 5.835 11.733", "Ga -0.015 5.197 13.570", "N -0.015 3.243 13.575", "Ga 1.576 7.787 14.494", "N 1.576 5.834 14.491", "Ga 1.576 5.195 16.328", "N 1.576 3.242 16.331", "Ga -0.016 2.602 17.249", "N -0.016 0.650 17.247", "Ga -0.014 5.252 7.989", "N -0.014 3.280 8.123", "Ga 1.577 7.771 9.001", "N 1.577 5.836 8.976", "Ga 1.577 5.200 10.806", "N 1.577 3.245 10.819", "Ga -0.015 2.603 11.741", "N -0.015 0.651 11.733", "Ga 3.168 5.197 13.570", "N -0.015 8.427 13.575", "Ga 1.576 2.603 14.494", "N -1.607 5.834 14.491", "Ga -1.607 5.195 16.328", "N -1.607 3.242 16.331", "Ga -0.016 7.786 17.249", "N -0.016 5.833 17.247", "H -0.014 0.525 6.500", "H -0.014 8.107 7.168", "H -0.014 5.709 6.500", "H -0.014 2.923 7.168", "Ga 3.167 5.194 19.084", "N -0.016 8.425 19.087", "Ga 1.575 2.602 20.006", "N -1.608 5.833 20.002", "Ga -1.608 5.193 21.838", "N -1.608 3.240 21.845", "Ga -0.017 7.784 22.765", "N -0.016 5.832 22.755", "Ga -0.017 5.192 24.590", "N -0.017 3.239 24.606", "Ga -0.016 5.194 19.084", "N -0.016 3.241 19.087", "Ga 1.575 7.785 20.006", "N 1.575 5.833 20.002", "Ga 1.575 5.193 21.838", "N 1.575 3.240 21.845", "Ga -0.017 2.601 22.765", "N -0.016 0.648 22.755", "Ga 3.166 5.192 24.590", "N -0.017 8.423 24.606", "Ga 1.575 7.783 25.526", "N 1.575 5.831 25.502", "Ga 1.575 5.193 27.336", "N 1.575 3.238 27.373", "Ga -0.017 2.594 28.292", "N -0.017 0.647 28.238", "Ga 3.166 5.195 30.075", "N -0.017 8.440 30.151", "Ga 1.574 2.639 31.064", "N -1.608 5.859 30.902", "Ga 1.575 2.599 25.526", "N -1.608 5.831 25.502", "Ga -1.608 5.193 27.336", "N -1.608 3.238 27.373", "Ga -0.017 7.778 28.292", "N -0.017 5.831 28.238", "Ga -0.017 5.195 30.075", "N -0.017 3.256 30.151", "Ga -1.609 2.639 31.064", "N 1.574 5.859 30.902", "N 1.574 7.679 33.033", "Ti -1.609 5.760 32.867", "N -0.018 6.796 35.579", "Ti -0.018 10.165 36.540", "N -1.610 5.834 37.813", "N -0.018 10.044 33.175", "Ti -0.018 3.217 34.173", "N 1.573 4.025 35.467", "Ti 1.574 7.513 36.571", "N -0.018 3.285 37.835", "N -0.017 4.859 33.174", "Ti -0.018 8.400 34.173", "N -1.609 4.024 35.467", "Ti -1.610 7.513 36.571", "N -0.018 8.469 37.835", "N -1.609 7.678 33.034", "Ti 1.574 5.761 32.866", "N -0.018 1.612 35.579", "Ti -0.018 4.982 36.540", "N 1.573 5.834 37.813", "Ti 1.573 4.141 39.027", "N -0.018 10.174 40.216", "Ti -0.018 3.261 41.415", "Ti -0.019 6.722 39.020", "N 1.573 7.580 40.214", "Ti -1.610 5.847 41.405", "Ti -0.018 1.538 39.020", "N -1.610 7.580 40.214", "Ti 1.573 5.847 41.405", "Ti -1.610 4.141 39.027", "N -0.019 4.991 40.216", "Ti -0.019 8.445 41.415", "N 1.573 4.122 42.607", "Ti 1.573 7.578 43.804", "N -0.019 3.252 45.011", "Ti -0.019 6.705 46.219", "N 1.572 7.578 47.360", "Ti -1.611 5.889 48.745", "N -0.019 6.749 49.943", "N -0.019 6.713 42.604", "Ti -0.019 10.167 43.797", "N -1.610 5.844 45.010", "Ti 1.572 4.111 46.214", "N -0.019 10.171 47.360", "Ti -0.020 3.297 48.745", "N 1.572 4.157 49.943", "N -0.019 1.529 42.604", "Ti -0.019 4.983 43.798", "N 1.573 5.844 45.010", "Ti -1.611 4.111 46.214", "N -0.019 4.987 47.360", "Ti -0.020 8.481 48.745", "N -1.611 4.157 49.943", "N -1.610 4.122 42.607", "Ti -1.610 7.578 43.804", "N -0.019 8.436 45.011", "Ti -0.019 1.521 46.219", "N -1.610 7.578 47.360", "Ti 1.572 5.889 48.745", "N -0.019 1.565 49.943"], "doped": ["Ga -0.014 0.068 7.782", "N -0.014 8.463 7.916", "Ga 1.577 2.587 8.794", "N -1.606 5.836 8.768", "Ga -1.606 5.187 10.597", "N -1.606 3.231 10.614", "Ga -0.015 7.766 11.535", "N -0.015 5.814 11.530", "Ga -0.015 5.161 13.365", "N -0.015 3.207 13.373", "Ga 1.576 7.743 14.290", "N 1.576 5.790 14.290", "Ga 1.576 5.136 16.125", "N 1.576 3.182 16.131", "Ga -0.015 2.535 17.049", "N -0.015 0.582 17.048", "Ga -0.014 5.252 7.781", "N -0.014 3.280 7.916", "Ga 1.577 7.771 8.793", "N 1.577 5.836 8.768", "Ga 1.577 5.187 10.597", "N 1.577 3.231 10.615", "Ga -0.015 2.582 11.535", "N -0.015 0.630 11.530", "Ga 3.168 5.161 13.365", "N -0.015 8.391 13.373", "Ga 1.576 2.560 14.290", "N -1.606 5.790 14.290", "Ga -1.607 5.136 16.125", "N -1.607 3.182 16.131", "Ga -0.015 7.719 17.049", "N -0.015 5.766 17.048", "H -0.014 0.525 6.293", "H -0.014 8.107 6.961", "H -0.014 5.709 6.293", "H -0.014 2.923 6.961", "Ga 3.167 5.111 18.883", "N -0.016 8.342 18.891", "Ga 1.576 2.511 19.809", "N -1.607 5.742 19.804", "Ga -1.608 5.087 21.637", "N -1.608 3.133 21.652", "Ga -0.015 7.671 22.572", "N -0.018 5.718 22.558", "Ga -0.020 5.063 24.389", "N -0.017 3.109 24.419", "Ga -0.015 5.111 18.883", "N -0.016 3.158 18.891", "Ga 1.576 7.695 19.809", "N 1.576 5.741 19.806", "Ga 1.575 5.087 21.641", "N 1.575 3.133 21.654", "Ga -0.017 2.487 22.572", "N -0.014 0.534 22.558", "Ga 3.170 5.063 24.389", "N -0.016 8.293 24.419", "Ga 1.575 7.652 25.348", "N 1.575 5.700 25.290", "Ga 1.575 5.039 27.101", "N 1.575 3.086 27.182", "Ga -0.004 2.437 28.132", "N -0.032 0.492 28.025", "Ga 3.040 5.013 29.827", "N -0.068 8.265 29.985", "Ga 1.574 2.583 31.095", "S -1.609 5.514 31.067", "Ga 1.575 2.457 25.337", "N -1.608 5.688 25.317", "Ga -1.608 5.033 27.152", "N -1.608 3.083 27.210", "Ga -0.030 7.621 28.132", "N -0.001 5.676 28.025", "Ga 0.108 5.013 29.827", "N 0.034 3.081 29.985", "Ga -1.609 2.587 30.930", "N 1.574 5.751 30.782", "N 1.574 7.718 32.904", "Ti -1.608 5.833 34.216", "N -0.104 6.849 35.495", "Ti -0.092 10.248 36.593", "N -1.609 5.906 37.816", "N 0.031 10.242 33.307", "Ti -0.003 3.323 34.046", "N 1.576 4.123 35.509", "Ti 1.574 7.620 36.519", "N -0.035 3.337 37.815", "N -0.067 5.057 33.308", "Ti -0.041 8.513 34.051", "N -1.608 4.168 35.383", "Ti -1.608 7.637 36.615", "N 0.000 8.521 37.815", "N -1.610 7.816 33.032", "Ti 1.573 5.779 32.778", "N 0.069 1.666 35.495", "Ti 0.060 5.063 36.591", "N 1.574 5.922 37.794", "Ti 1.574 4.193 39.017", "N -0.015 10.228 40.209", "Ti -0.020 3.313 41.414", "Ti 0.007 6.772 38.994", "N 1.574 7.639 40.211", "Ti -1.609 5.901 41.410", "Ti -0.042 1.589 38.994", "N -1.609 7.632 40.204", "Ti 1.574 5.893 41.385", "Ti -1.609 4.197 39.024", "N -0.020 5.044 40.209", "Ti -0.016 8.496 41.414", "N 1.573 4.161 42.598", "Ti 1.573 7.611 43.806", "N -0.019 3.282 45.007", "Ti -0.018 6.731 46.219", "N 1.573 7.595 47.360", "Ti -1.611 5.889 48.745", "N -0.019 6.749 49.943", "N -0.016 6.754 42.598", "Ti -0.031 10.199 43.793", "N -1.610 5.873 45.006", "Ti 1.573 4.130 46.199", "N -0.012 10.189 47.359", "Ti -0.020 3.297 48.745", "N 1.572 4.157 49.943", "N -0.021 1.570 42.598", "Ti -0.006 5.016 43.793", "N 1.573 5.875 45.007", "Ti -1.610 4.144 46.222", "N -0.026 5.005 47.359", "Ti -0.020 8.481 48.745", "N -1.611 4.157 49.943", "N -1.609 4.165 42.600", "Ti -1.610 7.612 43.800", "N -0.018 8.466 45.007", "Ti -0.019 1.547 46.219", "N -1.610 7.593 47.360", "Ti 1.572 5.889 48.745", "N -0.019 1.565 49.943"]}, "notes_on_the_results": {"warnings": ["On some of the other sites r²SCAN's Fermi level reaches a band edge, which limits their shifts.", "In r²SCAN a site about halfway to the interior of GaN differs from the like site there by −0.35 eV, so that reference depends on its depth or its neighbours.", "In r²SCAN the segregation energy from GaN changes by +0.71 eV at the lower density, so the main value isn't a lone dopant's."]}, "run_times": ["r²SCAN relaxation in our DFT code, 38 runs (136 atoms): 205 to 881 s each on 16 vCPUs (AMD EPYC, Intel Xeon).", "search of the dopant's sites with the learned potential PET-MAD (136 atoms): 264 s on 16 vCPUs (AMD EPYC).", "r²SCAN single point in our DFT code, 22 runs (136 atoms): 137 to 729 s each on 16 vCPUs (AMD EPYC).", "HSE06 single point in our DFT code, 5 runs (136 atoms): 418 to 711 s each on 60 vCPUs (Intel Xeon).", "HSE06 single point in our DFT code, 5 runs (136 atoms): 363 to 455 s each on 32 vCPUs (AMD EPYC).", "r²SCAN relaxation in our DFT code, 4 runs (544 atoms): 427 to 3,151 s each on 32 vCPUs (AMD EPYC).", "r²SCAN single point in our DFT code, 4 runs (544 atoms): 574 to 1,247 s each on 60 vCPUs (AMD EPYC, Intel Xeon).", "r²SCAN band edges of a bulk crystal in our DFT code, 2 runs (4 atoms): 7 to 9 s each on 16 vCPUs (AMD EPYC).", "HSE06 band edges of a bulk crystal in our DFT code (4 atoms): 11 s on 16 vCPUs (AMD EPYC)."]}